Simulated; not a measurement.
{"formula": "CaGe(PO4)2", "space_group": "C2/m", "property": "band gap", "method": {"name": "HSE06, without phonons or spin–orbit coupling, but for the values that name the coupling", "program": "dft"}, "notes": ["Coordinates of k are in the reciprocal axes of the conventional cell.", "The remaining notes are on the crystal's structure and ground state.", "A measured crystal that otherwise matches it is reported with a distortion to a lower symmetry, which the calculated one lacks."], "values": {"band_gap_eV": 6.27, "gap_type": "indirect", "valence_top_at": "zone-boundary point k = (1, 0, 0)", "conduction_bottom_at": "Γ", "least_direct_gap_eV": 6.36, "least_direct_gap_at": "zone-boundary point k = (1, 0, 0)", "band_gap_with_spin_orbit_eV": 6.27}, "structure": {"cell": {"a": 7.742, "b": 5.112, "c": 6.992, "beta": 92.7}, "sites": [["Ca", "2a", 0, 0, 0], ["Ge", "2c", 0, 0, 0.5], ["P", "4i", 0.3635, 0, 0.7167], ["O", "4i", 0.2338, 0, 0.5452], ["O", "4i", 0.2937, 0, 0.913], ["O", "8j", 0.0208, 0.2514, 0.3021]], "relaxed_in": "r²SCAN", "starting_structure": "a calculated one from the Open Quantum Materials Database"}, "ground_state": {"method": "r²SCAN", "program": "dft", "energy_above_hull_meV_per_atom": 0, "band_gap_eV": 5.08, "magnetic_order": "none"}, "notes_on_the_results": {"notes": ["Spin–orbit coupling doesn't change the gap in r²SCAN on this structure, and so is taken not to change HSE06's."], "on_the_method": {"known_error": "In our tests on 19 crystals other than halides to which it gave over 6 eV, HSE06 missed the measured gap, mostly an edge of absorption, by 0.65 eV on average, and was usually too narrow."}}, "run_times": {"this_property": ["HSE06 single point with band energies (12 atoms, 48 k-points, bands at 2 k-points): 15 s on 16 vCPUs (AMD EPYC).", "r²SCAN+SOC single point with band energies (12 atoms, 75 k-points, with a search for the band edges over many further k-points): 11 s on 16 vCPUs (AMD EPYC).", "Together these used 6.9 vCPU-minutes.", "Of these, the runs added for a study of the band edges with spin–orbit coupling (methods run: r²SCAN+SOC) used 2.9 vCPU-minutes.", "A calculation may also rest on runs that weren't added for it."]}}